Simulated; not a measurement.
{"formula": "Na3Cu(NO3)(P2O7)·3H2O", "space_group": "P2_1/m", "property": "altermagnetism and spin splitting", "method": {"name": "r²SCAN+U (U = 3 eV on Cu)", "program": "dft", "known_error": "Its classing of a given order agreed with a second analysis for all 137 antiferromagnets in our tests, and r²SCAN overstated the largest splitting by 40% in the one metal that we set against photoemission (Yang et al., arXiv:2405.12575)."}, "notes": ["These values belong to the calculated collinear order, which may well not be the real one, and another order would have others.", "The remaining notes are on the crystal's structure and ground state.", "In our tests on ten oxides and oxychlorides of divalent Cu, the gap in r²SCAN with a U missed measured ones by 0.4 eV on average, and was from 1.0 too narrow to 0.4 too wide.", "r²SCAN+U can choose the wrong magnetic order, or give one to a crystal that really has none."], "structure": {"cell": {"a": 7.232, "b": 8.222, "c": 9.882, "beta": 107.31}, "sites": [["Na", "2e", 0.3376, 0.25, 0.569], ["Na", "4f", 0.4697, 0.0353, 0.1794], ["Cu", "2a", 0, 0, 0], ["P", "2e", 0.2314, 0.25, 0.8714], ["P", "2e", 0.8262, 0.25, 0.7525], ["N", "2e", 0.1201, 0.25, 0.2763], ["H", "2e", 0.5889, 0.25, 0.0016], ["H", "2e", 0.7671, 0.25, 0.1337], ["H", "4f", 0.1699, 0.5734, 0.613], ["H", "4f", 0.3004, 0.6077, 0.5192], ["O", "2e", 0.0161, 0.25, 0.1495], ["O", "2e", 0.0414, 0.25, 0.7322], ["O", "2e", 0.0413, 0.25, 0.3738], ["O", "2e", 0.3005, 0.25, 0.3062], ["O", "2e", 0.4051, 0.25, 0.8165], ["O", "2e", 0.6257, 0.25, 0.1048], ["O", "2e", 0.6817, 0.25, 0.6064], ["O", "4f", 0.1859, 0.5954, 0.1655], ["O", "4f", 0.2226, 0.0943, 0.9536], ["O", "4f", 0.2866, 0.5349, 0.5946]], "relaxed_in": "r²SCAN+U (U = 3 eV on Cu)", "starting_structure": "a measured one from the Crystallography Open Database"}, "values": {"is_altermagnet": true, "largest_spin_moment_within_a_sphere_μB": 0.75, "wave_type": "d", "mean_splitting_in_the_top_1_eV_of_filled_states_eV": 0.01, "mean_splitting_in_the_bottom_1_eV_of_empty_states_eV": 0.003, "largest_splitting_in_those_filled_states_eV": 0.052, "is_clearly_below_other_sorts_of_order": false, "best_other_order_less_best_altermagnet_meV_per_magnetic_atom": null}, "ground_state": {"method": "r²SCAN+U", "program": "dft", "energy_above_hull_meV_per_atom": 0, "magnetic_order": "antiferromagnetic"}, "notes_on_the_results": {"notes": ["In the calculated order, spins are opposed in all of the Cu–Cu pairs at 4.11 Å. The real crystal's pattern can be another.", "It is an altermagnet, of d-wave type. No translation or inversion takes one spin's atoms to the other's, but a twofold screw rotation does. So the two spins' bands are split, with a sign that changes across two surfaces through Γ. Of the orders that were searched, the best that isn't an altermagnet came out no higher than it. That compares the best order of each sort on the structure and k-points of the search's rougher runs, and so leaves out what each gains by relaxing. The two oppose about the same shares of the near pairs of spins, so a list of orders by those shares may show them as one. An order that alternates from cell to cell is no altermagnet. For each of the 7 distinct ways to double the cell, the one that is most like this order was also run, with no atom moved from this order's own relaxed structure. The lowest of those, which alternates across the (001) planes, lies within 0.5 meV per Cu of it, which is too close to rank.", "The splittings leave out spin–orbit coupling, and are between each band and the same band of the other spin at its k-point. A mean splitting is over a mesh of 251 k-points that is skewed to keep off the planes where symmetry allows no splitting. The largest splitting found in the top 1 eV of the filled states is 0.052 eV, between −0.48 and −0.43 eV from the valence top, at a point near k = (0.28, 0.37, −0.11). Bands are paired in order of energy, which understates a splitting where they cross. Here k is in the reciprocal axes of the conventional cell."]}, "run_times": {"this_property": ["r²SCAN+U single point with band energies (52 atoms, 72 k-points, bands at 125 k-points, spin-polarised): 2.1 min on 16 vCPUs (AMD EPYC).", "r²SCAN+U single point, 8 runs (spin-polarised): from 35 s to 98 s (both of those: 104 atoms, 24 k-points) on 16 vCPUs, summing to 7.8 min.", "Together these used 2.6 vCPU-hours."]}}